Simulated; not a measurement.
{"formula": "HfCuGe", "space_group": "I4/mmm", "property": "optical response and colour of a metal", "method": {"name": "r²SCAN", "program": "dft", "known_error": "In our tests on 21 metals, its reflectance near 633 nm missed the measured one by 4 percentage points in the median, but by 19 to 28 in copper, TiN and AuAl₂, and in an earlier test by 38 in VN."}, "notes": ["The spectrum is that of independent particles, without local fields or spin–orbit coupling. The free electrons' damping isn't calculated, but taken as 0.1 eV. The transitions between bands are smeared by 0.1 eV, and their lifetimes, which would smooth peaks and dips, are left out.", "A reflectance is a flat surface's at normal incidence, and the colour is that of its mirror reflection in daylight. They and ε are means over polarisations. The film is free-standing and has that mean ε, and the sunlight is AM1.5G. The sphere is far smaller than the wavelength, and a value for a range is a mean over photon energy.", "r²SCAN puts the filled d bands of Cu too high, so any transitions from them begin too low, in a true metal by some tenths of an eV.", "The lowest plasmon is taken as the first energy at which ε₁ rises through zero with an ε₂ under 2, or under 5 if that zero is sharp. The strongest peak of energy loss can lie far higher. Over 8 eV ε₁ often grazes zero, so the plasmon can be many eV wide, and another zero could have counted. Its energy hasn't been tested against measurement."], "structure": {"cell": {"a": 3.766, "c": 13.451}, "sites": [["Hf", "4e", 0, 0, 0.1692], ["Cu", "4c", 0, 0.5, 0], ["Ge", "4e", 0, 0, 0.3729]], "relaxed_in": "r²SCAN", "starting_structure": "a calculated one from the Materials Project"}, "values": {"unscreened_plasma_energy_of_free_electrons_eV": 4.36, "least_unscreened_plasma_energy_over_polarisations_eV": 3.87, "polarisation_of_plasmon_and_onset": "across c", "lowest_plasmon_eV": 18.09, "interband_onset_eV": null, "reflectance_percent": {"450 nm": 47, "550 nm": 48, "633 nm": 49, "650 nm": 49}, "permittivity_at_633_nm": {"ε1": 6.9, "ε2": 20}, "interband_ε2": {"0.5 eV": 27, "0.75 eV": 24, "1 eV": 17, "1.25 eV": 16, "1.5 eV": 16, "2 eV": 19, "3 eV": 13, "5 eV": 9.6}, "colour_CIELAB": {"L*": 75, "a*": -1, "b*": 2, "C*": 2}, "sunlight_absorbed_by_an_opaque_piece_percent": 49, "daylight_through_a_10_nm_film_percent": 24, "width_of_hyperbolic_range_eV": 0.0, "absorption_of_a_small_sphere_in_water_um2_per_um3": {"400 to 700 nm": 13, "700 to 1350 nm": 6.4}, "mean_interband_ε2_from_800_to_2500_nm": 19}, "ground_state": {"method": "r²SCAN", "program": "dft", "energy_above_hull_meV_per_atom": 0, "magnetic_order": "none"}, "notes_on_the_results": {"notes": ["The free electrons' plasma energy is 4.36 eV (4.6 across c and 3.9 along c). The plasmon is given for light polarised across c, where the crystal conducts best. That polarisation's ε₁ first rises through zero at 1.14 eV, but with an ε₂ of 14 that is too damped to count as a plasmon. The lowest zero that is sharp, or has little loss, is the plasmon at 18.09 eV.", "Up to 8 eV, the mean ε₂ of the transitions between bands has a local peak of 19 at 1.9 eV. For light polarised across c, the ε₂ of the transitions between bands is already over 1 at 0.3 eV, the lowest energy that is looked at, so no onset is given. A clear window, in which it stays under 1 just above the plasmon, is looked for only where the plasmon lies under 5 eV.", "At 633 nm, depending on the polarisation, it reflects 50% across c and 47% along c, a contrast of 4 points by the unrounded values.", "The absorption of a small sphere of it in water has no strong, clear peak between 0.5 and 5 eV, but rises to 46 μm² per μm³ by 5 eV. The sphere's plasmon needs ε₁ near −3.5 and a small ε₂.", "From 3.92 eV to 4.33 eV, ε₁ is negative for one polarisation and positive for another, and that is the widest of several such stretches. But to count as hyperbolic it has to be larger in size than ε₂ in both, and no such range is 0.05 eV wide. Within that stretch it comes nearest at 4.08 eV, where ε is 1.3 + 11i across c and −1.1 + 12i along c."]}, "run_times": {"this_property": ["r²SCAN single point with independent-particle optics (6 atoms, 800 k-points, 40 empty bands): 13 min on 4 vCPUs (AMD EPYC)."]}}